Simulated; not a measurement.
{"material": "amorphous SiO₂/largely crystalline HfO₂ with an oxide layer of 75% Ba and 25% Lu", "family": "dipole layers between amorphous silica and largely crystalline hafnia", "design": {"dopant": "Ba", "codopant": "Lu", "share": 25}, "added_cations_1e14_per_cm2": {"Ba": 5.44, "Lu": 1.81}, "method": "Learned potentials made this structure. NEP89 quenched the two films, and PET-MAD relaxed them, and then, with every mass set to 25 u, melted the middle of the stack at 5000 K, held it at 3200 K for 4.5 ps, cooled it to 1400 K in 9 ps and then to 100 K, and relaxed it. r²SCAN at 500 eV (PAW, Γ point, dipole correction) then relaxed it for up to 12 steps, towards 0.12 eV/Å. Atoms tagged 0 stayed where the potentials put them, and those tagged 2 moved as one body. The undoped stacks' and crystalline oxides' values were calculated beforehand in the DFT code, with the same PAW files. A threshold shift is the vacuum step of a blank, which is the same stack with a layer of HfO₂, less this stack's.", "check_against_measurements": "This method missed its check: for six elements, differences between mean shifts were 0.32 V off, where 0.25 was allowed and predicting no change gives 0.44. That supports a large change's direction, and not its size. The other quantities are unchecked. No measured shift was compared for Ba. No measured shift was compared for Lu.", "limits": "There is no silicon channel, gate metal or fixed charge, and the layer was put at the interface by hand. The potentials have no explicit long-range electrostatics. PET-MAD's energies favour large dipoles more than r²SCAN's do, so it probably exaggerates differences between layers. The slab's free faces can set its gap. The melt's height is fixed by an assumed volume for each oxide, which the added thickness mostly repeats.", "note": "This is one small glass. Its step scatters from glass to glass by 0.6 to 1.2 V, depending on the layer, so only the mean of many is a prediction. A state's shares are as the DFT code divides it among the atoms, and another division would give other shares.", "zero_of_the_shifts": "The blank only adds HfO₂ to HfO₂, which should shift nothing, yet its vacuum step lies 0.26 ± 0.05 V from that of the stack with no layer, for an unknown cause. So the zero of these shifts is unsure by about that much, and those from the blank were mostly more negative than the measured ones.", "threshold_shift_of_all_cells_V": {"mean": -1.091, "standard_error": 0.083, "cells": 128, "mean_from_the_stack_with_no_layer": -0.827}, "r2SCAN": {"vacuum_step_hafnia_less_silica_eV": -0.68, "slab_gap_eV": 3.937, "highest_filled_state_shares": {"O": 0.95, "Si": 0.0, "Hf": 0.05, "Ba": 0.0, "Lu": 0.0}, "lowest_empty_state_shares": {"O": 0.62, "Si": 0.07, "Hf": 0.13, "Ba": 0.13, "Lu": 0.05}, "threshold_shift_V": -0.087, "largest_force_left_eV_per_angstrom": 0.189, "dopants": {"Ba": {"effective_coordination_number": 5.27, "oxygen_bond_angstrom": 2.682, "share_of_its_oxygens_on_Si": 0.39, "share_of_its_oxygens_on_Hf": 0.68}, "Lu": {"effective_coordination_number": 5.15, "oxygen_bond_angstrom": 2.174, "share_of_its_oxygens_on_Si": 0.18, "share_of_its_oxygens_on_Hf": 0.91}}, "Si_O_Si_bridges": 44, "oxygens_on_one_Si": 8, "O_O_bonds": 0}, "structure_from_the_learned_potentials": {"cell_angstrom": [10.5, 10.5, 30.0], "elements": "O Si Si O O Si Si O O Si O O O O O O Si Si O O O O O Si O O O O O Si O O Si Si Si O O O O O Si O Si O O Si O Si O O O O O O Si Si Si O Si O Si O O O O O Si Si Si O O O O O Hf O O O O O Hf O Hf O Hf O O O O Hf O O O O O Hf O Hf Hf O Hf O O Hf Hf O O O O Hf O O Hf O O Hf Hf O Hf Hf O Hf Hf O O O Hf O O O O Hf O Hf O O Hf Hf O O O O O O O Ba Ba O O O O Lu O Ba O Ba O Lu O Ba Ba", "tags": "10001001011011011111001100001111101001110010110010011001110010110010011122221221212122121122222112222121121211221221121211111121211221122211111111111111111111111", "positions_angstrom": [[2.304, 5.783, 10.803], [0.858, 0.258, 6.84], [0.683, 7.931, 6.492], [0.767, 7.976, 8.122], [4.423, 2.441, 12.52], [5.648, 7.048, 6.746], [1.409, 3.101, 6.905], [2.423, 7.271, 15.071], [6.904, 7.275, 5.694], [1.054, 1.794, 12.011], [0.119, 9.433, 12.522], [8.52, 2.298, 8.367], [2.347, 0.791, 12.157], [5.143, 0.029, 11.787], [2.857, 6.079, 8.212], [10.177, 1.12, 11.412], [2.895, 8.782, 14.766], [3.942, 1.195, 11.671], [9.926, 9.437, 9.944], [1.854, 8.871, 10.534], [10.346, 3.455, 6.647], [1.143, 9.414, 5.958], [1.381, 4.753, 13.173], [9.582, 10.098, 11.386], [4.306, 6.373, 6.09], [8.108, 4.556, 7.146], [7.948, 8.412, 7.779], [8.141, 2.042, 5.894], [8.016, 9.86, 11.885], [7.876, 2.741, 9.814], [10.186, 5.805, 11.362], [4.844, 6.345, 10.324], [5.965, 6.507, 11.545], [8.178, 8.204, 6.158], [6.412, 9.588, 11.358], [1.36, 10.481, 8.363], [1.685, 6.778, 5.964], [1.567, 2.973, 11.016], [6.423, 9.405, 9.772], [2.903, 9.001, 13.127], [8.206, 0.493, 6.448], [6.148, 6.028, 7.895], [1.174, 5.795, 11.945], [6.993, 0.261, 7.543], [1.278, 7.231, 12.617], [1.607, 8.739, 12.164], [1.627, 2.932, 8.492], [8.802, 3.104, 6.971], [7.243, 1.681, 10.769], [5.395, 8.51, 7.476], [6.852, 3.969, 9.397], [8.858, 3.73, 10.789], [5.68, 5.545, 12.773], [9.749, 0.4, 6.962], [2.838, 5.842, 6.618], [2.638, 2.833, 9.763], [8.828, 5.358, 10.676], [7.581, 6.105, 11.403], [6.639, 9.308, 8.211], [1.596, 1.596, 6.272], [1.007, 3.653, 14.368], [2.412, 4.269, 6.332], [6.073, 8.094, 11.981], [3.569, 1.53, 10.08], [9.667, 7.594, 5.968], [8.064, 9.692, 5.453], [3.483, 5.63, 9.69], [0.899, 9.18, 9.213], [7.376, 5.182, 8.463], [8.641, 5.912, 9.175], [10.364, 4.258, 15.334], [3.713, 4.037, 9.619], [4.461, 6.527, 22.736], [4.131, 8.277, 24.547], [2.983, 10.027, 24.121], [6.94, 4.777, 24.5], [5.399, 4.804, 20.922], [9.384, 8.28, 24.544], [6.983, 10.03, 22.541], [7.611, 4.672, 15.786], [0.319, 1.277, 23.014], [7.288, 9.232, 16.566], [5.576, 4.776, 23.022], [10.237, 8.383, 20.9], [2.986, 3.027, 24.118], [1.688, 4.782, 24.497], [2.294, 2.769, 19.321], [6.989, 6.521, 22.539], [4.58, 9.687, 18.499], [9.1, 9.977, 20.63], [4.459, 3.027, 22.728], [4.457, 10.03, 22.736], [9.71, 6.531, 22.731], [1.686, 1.277, 24.487], [9.384, 4.782, 24.547], [1.188, 8.428, 19.406], [5.32, 8.307, 20.912], [8.239, 6.528, 24.124], [5.574, 1.279, 23.025], [9.382, 1.273, 24.542], [8.237, 3.028, 24.129], [7.674, 9.627, 19.358], [1.733, 3.031, 22.534], [0.756, 1.48, 19.008], [3.249, 3.184, 17.057], [6.989, 3.028, 22.542], [2.908, 5.054, 20.336], [9.709, 3.031, 22.738], [10.197, 1.136, 20.753], [8.958, 3.578, 16.806], [9.703, 10.027, 22.726], [6.942, 8.277, 24.492], [8.561, 8.446, 17.785], [1.733, 10.024, 22.534], [1.738, 6.527, 22.534], [4.051, 3.26, 20.409], [4.32, 6.54, 20.388], [4.128, 1.282, 24.546], [4.04, 9.86, 20.39], [2.986, 6.526, 24.122], [2.1, 4.915, 17.429], [2.873, 10.287, 17.17], [1.168, 4.724, 19.333], [4.833, 3.956, 16.166], [4.766, 3.49, 18.618], [5.715, 6.542, 15.882], [0.324, 4.781, 23.02], [4.952, 6.422, 18.536], [1.69, 8.279, 24.491], [1.332, 1.183, 17.145], [2.866, 8.055, 20.4], [8.237, 10.027, 24.123], [6.94, 1.282, 24.502], [6.115, 5.047, 17.273], [0.416, 6.614, 18.786], [4.13, 4.773, 24.541], [0.323, 8.281, 23.016], [5.572, 8.278, 23.022], [0.072, 4.733, 20.922], [2.229, 10.429, 19.388], [9.803, 7.862, 16.289], [7.524, 6.833, 18.061], [8.51, 1.807, 16.32], [4.753, 1.286, 20.738], [10.354, 3.282, 18.424], [6.73, 2.973, 12.928], [3.861, 5.334, 14.304], [4.048, 1.349, 16.943], [4.18, 9.135, 15.725], [0.537, 2.333, 13.482], [10.18, 9.832, 18.751], [5.489, 8.138, 17.193], [2.342, 3.31, 15.176], [10.029, 0.079, 15.263], [1.887, 9.903, 15.354], [6.428, 1.24, 17.959], [7.536, 3.89, 18.242], [1.127, 6.732, 16.64], [2.078, 8.358, 17.619], [8.193, 5.436, 20.376], [7.811, 6.82, 14.537]]}, "structure_after_r2SCAN": {"cell_angstrom": [10.5, 10.5, 30.0], "elements": "O Si Si O O Si Si O O Si O O O O O O Si Si O O O O O Si O O O O O Si O O Si Si Si O O O O O Si O Si O O Si O Si O O O O O O Si Si Si O Si O Si O O O O O Si Si Si O O O O O Hf O O O O O Hf O Hf O Hf O O O O Hf O O O O O Hf O Hf Hf O Hf O O Hf Hf O O O O Hf O O Hf O O Hf Hf O Hf Hf O Hf Hf O O O Hf O O O O Hf O Hf O O Hf Hf O O O O O O O Ba Ba O O O O Lu O Ba O Ba O Lu O Ba Ba", "tags": "10001001011011011111001100001111101001110010110010011001110010110010011122221221212122121122222112222121121211221221121211111121211221122211111111111111111111111", "positions_angstrom": [[1.885, 5.616, 10.564], [0.858, 0.258, 6.84], [0.683, 7.931, 6.492], [0.767, 7.976, 8.122], [4.377, 2.444, 12.515], [5.648, 7.048, 6.746], [1.409, 3.101, 6.905], [1.808, 7.591, 15.16], [6.904, 7.275, 5.694], [1.016, 1.739, 11.999], [0.036, 9.266, 12.455], [8.52, 2.298, 8.367], [2.327, 0.778, 12.144], [5.1, 0.024, 11.774], [2.857, 6.079, 8.212], [10.177, 1.021, 11.382], [2.381, 9.068, 14.849], [3.91, 1.198, 11.668], [9.9, 9.397, 9.891], [1.858, 8.898, 10.524], [10.346, 3.455, 6.647], [1.143, 9.414, 5.958], [0.954, 4.76, 13.057], [9.553, 10.02, 11.346], [4.306, 6.373, 6.09], [8.108, 4.556, 7.146], [7.948, 8.412, 7.779], [8.141, 2.042, 5.894], [7.979, 9.834, 11.845], [7.913, 2.777, 9.841], [9.875, 6.142, 11.485], [4.553, 6.396, 10.427], [5.721, 6.527, 11.594], [8.178, 8.204, 6.158], [6.376, 9.618, 11.333], [1.36, 10.481, 8.363], [1.685, 6.778, 5.964], [1.514, 2.916, 11.005], [6.393, 9.437, 9.755], [2.722, 9.107, 13.242], [8.206, 0.493, 6.448], [6.148, 6.028, 7.895], [0.916, 5.815, 11.84], [6.993, 0.261, 7.543], [1.526, 7.145, 12.486], [1.576, 8.722, 12.143], [1.627, 2.932, 8.492], [8.802, 3.104, 6.971], [7.284, 1.77, 10.854], [5.395, 8.51, 7.476], [6.852, 3.969, 9.397], [8.929, 3.825, 10.732], [5.356, 5.774, 12.938], [9.749, 0.4, 6.962], [2.838, 5.842, 6.618], [2.607, 2.809, 9.78], [8.662, 5.436, 10.717], [7.241, 5.867, 11.391], [6.639, 9.308, 8.211], [1.596, 1.596, 6.272], [0.586, 3.681, 14.268], [2.412, 4.269, 6.332], [6.036, 8.114, 11.932], [3.556, 1.518, 10.072], [9.667, 7.594, 5.968], [8.064, 9.692, 5.453], [3.286, 5.6, 9.715], [0.899, 9.18, 9.213], [7.376, 5.182, 8.463], [8.539, 6.012, 9.218], [9.722, 4.005, 15.056], [3.668, 4.035, 9.694], [3.608, 6.834, 22.742], [3.278, 8.583, 24.553], [2.129, 10.334, 24.127], [6.086, 5.084, 24.507], [4.583, 5.106, 20.948], [8.531, 8.587, 24.55], [6.129, 10.337, 22.547], [7.176, 5.197, 15.797], [-0.535, 1.584, 23.021], [6.642, 9.53, 16.555], [4.722, 5.083, 23.028], [9.428, 8.688, 20.921], [2.132, 3.334, 24.125], [0.834, 5.089, 24.503], [1.508, 3.073, 19.331], [6.135, 6.828, 22.545], [3.824, 10.066, 18.53], [8.273, 10.282, 20.632], [3.605, 3.334, 22.734], [3.604, 10.337, 22.742], [8.856, 6.838, 22.737], [0.833, 1.584, 24.493], [8.53, 5.089, 24.554], [0.42, 8.734, 19.481], [4.536, 8.612, 20.915], [7.385, 6.834, 24.13], [4.72, 1.586, 23.032], [8.528, 1.58, 24.549], [7.384, 3.335, 24.135], [6.879, 9.942, 19.313], [0.88, 3.338, 22.541], [-0.006, 1.745, 19.02], [2.679, 3.654, 17.127], [6.135, 3.335, 22.549], [2.121, 5.377, 20.292], [8.856, 3.338, 22.745], [9.356, 1.452, 20.726], [8.337, 3.813, 16.692], [8.85, 10.334, 22.732], [6.089, 8.584, 24.499], [7.917, 8.794, 17.795], [0.88, 10.331, 22.54], [0.884, 6.834, 22.54], [3.235, 3.546, 20.457], [3.558, 6.836, 20.39], [3.274, 1.589, 24.553], [3.263, 10.176, 20.42], [2.132, 6.833, 24.128], [1.339, 5.237, 17.413], [2.133, 10.612, 17.189], [0.379, 5.014, 19.327], [4.295, 4.372, 16.262], [4.053, 3.702, 18.728], [5.103, 6.984, 15.903], [-0.529, 5.088, 23.026], [4.299, 6.726, 18.566], [0.837, 8.586, 24.497], [0.397, 1.25, 17.164], [2.101, 8.361, 20.433], [7.383, 10.333, 24.129], [6.086, 1.588, 24.508], [5.634, 5.5, 17.229], [-0.307, 6.938, 18.798], [3.276, 5.08, 24.548], [-0.531, 8.588, 23.022], [4.718, 8.585, 23.029], [-0.736, 5.024, 20.897], [1.455, 10.757, 19.46], [9.138, 8.232, 16.264], [6.881, 7.172, 18.122], [7.685, 2.124, 16.131], [3.959, 1.588, 20.808], [9.634, 3.545, 18.341], [6.568, 3.288, 12.979], [3.331, 5.72, 14.315], [3.194, 1.748, 16.975], [3.563, 9.464, 15.897], [0.437, 2.267, 13.433], [9.394, 10.102, 18.802], [4.863, 8.513, 17.355], [1.87, 3.644, 15.206], [9.432, 0.403, 15.199], [1.328, 10.22, 15.261], [5.661, 1.631, 17.889], [6.884, 4.145, 18.143], [0.453, 7.114, 16.689], [1.32, 8.727, 17.68], [7.368, 5.617, 20.43], [7.136, 7.408, 14.558]]}, "run_times": ["melt and quench of 2 cells with the learned potential PET-MAD, 64 runs (161 atoms): 1,954 to 5,116 s each on 4 vCPUs (AMD EPYC, Intel Xeon).", "r²SCAN relaxation, 128 runs (161 atoms): 110 to 1,022 s each on 16 vCPUs (AMD EPYC, Intel Xeon).", "HSE06 single point, 4 runs (161 atoms): 421 to 685 s each on 16 vCPUs (AMD EPYC, Intel Xeon)."]}